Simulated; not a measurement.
{"formula": "Hg2CdZnS4", "space_group": "I-42m", "property": "point defect", "of": {"defect": "Cd vacancy"}, "method": {"name": "r²SCAN supercell at one k-point, searched from several starting structures in PBEsol, corrected for its size, and set against HSE06's band edges", "program": "VASP 6.6.1, with our DFT code for the band edges and the permittivity, and pydefect 0.10.1 for the correction"}, "notes": ["Charges from +4 to −2 were calculated, in a supercell of 48 atoms whose images lie 10.8 Å apart. There, at one mean-value k-point, away from Γ, VASP relaxed 25 defect structures with PBEsol, and then, with r²SCAN, the best at each charge that the defect held. A relaxation stops, often at its first step in the second functional, once it is predicted to gain under 4 meV more in the first or 8 meV in the second, and that gain is counted. One that runs out of steps may have up to 50 meV left. The size correction (after Kumagai and Oba) uses a static permittivity of 12.9 to 16.5 by axis.", "At a charge of 0 or above, the vacancy's holes can bond the anions around it in many ways. So further starting structures brought those anions together, or moved one towards the empty site. The most promising new structures, if any, were also relaxed in r²SCAN, and count where it finds them clearly lower. A still lower one isn't ruled out."], "caution": "Some of these results are doubtful; see the notes after them.", "values": {"host_band_gap_eV": 1.37, "stable_charges": [4, 2, 0, -2], "transition_levels": [{"charges": "+4/+2", "above_valence_band_eV": 0.3, "below_conduction_band_eV": 1.07}, {"charges": "+2/0", "above_valence_band_eV": 0.63, "below_conduction_band_eV": 0.74}, {"charges": "0/-2", "above_valence_band_eV": 0.69, "below_conduction_band_eV": 0.68}], "formation_energy_with_fermi_level_at_valence_band_top_eV": {"+4": -0.04, "+3": 0.42, "+2": 0.56, "0": 1.83, "-2": 3.21}, "formation_energy_with_fermi_level_in_mid_gap_eV": 1.83, "growth_for_these_energies": {"favours_the_defect": "most", "chemical_potentials_from_elements_at_0_K_eV": {"Cd": -1.62}, "in_equilibrium_with": ["the phases into which the crystal would decompose, in its place", "elemental S", "solid CdS from the Materials Project"]}, "opposite_growth": {"chemical_potentials_from_elements_at_0_K_eV": {"Cd": -1.14}, "in_equilibrium_with": ["the phases into which the crystal would decompose, in its place", "elemental Hg", "solid CdS from the Materials Project", "solid HgS from the Materials Project"], "adds_to_formation_energy_eV": 0.48}}, "structure": {"cell": {"a": 5.783, "c": 11.514}, "sites": [["Hg", "4d", 0, 0.5, 0.25], ["Cd", "2a", 0, 0, 0], ["Zn", "2b", 0, 0, 0.5], ["S", "8i", 0.2349, 0.2349, 0.3835]], "relaxed_in": "r²SCAN", "starting_structure": "a calculated one from the Alexandria database"}, "ground_state": {"method": "r²SCAN", "program": "our DFT code", "energy_above_hull_meV_per_atom": 24, "magnetic_order": "none"}, "repeats": [{"of": "the study of a defect", "report": ["With r²SCAN, our DFT code recomputed the charge states that are stable or nearly so, on VASP's structures, with its own PAW files and elemental energies. The conditions of growth, the permittivity and HSE06's shift of the band edges weren't recomputed. Our DFT code's orbitals weren't examined, so VASP's runs decide which states count, and which of them move with a band edge. VASP's values are in brackets. Counting from the valence-band top, it has (+4/+2) at 0.32 eV (0.30 eV); (+2/0) at 0.65 eV (0.63 eV); (0/−2) at 0.69 eV (0.69 eV). The defect's formation energy in mid-gap is 1.92 eV (1.83 eV), and its emission peaks at 0.39 eV (0.38 eV). The band is 0.38 eV wide (0.39 eV) at 300 K, but that keeps the phonons' energy from VASP's forces. The light is that of the transition that was picked from VASP's levels, and its relaxation is 0.48 eV (0.50 eV).", "The light's figures are only for information in both codes.", "The repeat doesn't remove any doubt that the notes give."], "run_times": {"this_calculation": ["Our DFT code, r²SCAN single point, 8 runs (1 k-point): from 13 s (48 atoms) to 40 s (47 atoms, spin-polarised, charged cell) on 4 vCPUs (AMD EPYC), summing to 3.0 min.", "pydefect, finite-size charge corrections, 6 runs: 2 s each on 4 vCPUs (Intel Xeon), summing to 12 s.", "Our DFT code, r²SCAN single point with band energies, 2 runs (8 atoms, 5×5×5 k-mesh): 10 s (bands at 16 k-points) and 11 s (bands at 26 k-points) on 4 vCPUs (AMD EPYC).", "Together these used 14 vCPU-minutes."]}}], "notes_on_the_results": {"notes": ["Aligned by the mean electrostatic potential, HSE06's valence-band top lies 0.37 eV below r²SCAN's, and its conduction-band bottom 0.24 eV above r²SCAN's, whose gap is 0.76 eV with the supercell's settings. These values leave out spin–orbit coupling, which hardly changes the ground state's gap. Unless it is said below, a deep level stays put while those edges move, so its depth changes by that edge's shift.", "The level (+4/+2) takes more than one electron at once (negative U), and there the charge +3 lies 0.15 eV higher. The level (+2/0) takes more than one electron at once (negative U), and there the charge +1 lies at most 0.63 eV higher (as 0 with a free hole). The level (0/−2) takes more than one electron at once (negative U), and there the charge −1 lies 0.21 eV higher with its hole self-trapped (and its self-interaction taken out).", "At a charge of −2, its 4 nearest S (at first 2.55 Å away) move about 0.2 Å inwards. At a charge of 0, one S atom nearby moves 1.0 Å towards the site, and then has 1 S at 2.10 Å and 1 Zn at 2.42 Å, while one other S atom moves 1.0 Å towards the site. At a charge of +2, one S atom nearby moves 3.0 Å, into the empty site, and then has 2 S at 2.06 to 2.11 Å. At a charge of +4, one S atom nearby moves 2.1 Å, into the empty site, and then has 2 S at 1.97 to 2.12 Å, while one other S atom moves 2.1 Å towards the site, and 4 atoms have between them formed 3 S–S bonds of 1.97 to 2.12 Å.", "These energies put the crystal 24 meV per atom above its competing phases of other formulas, which is within the functional's error, so it is taken as level with them, which narrows the chemical potentials' range or fixes them.", "The following capture's numbers are only for information, and aren't settled, since one of its two states is never stable. At a charge of −1 the defect can capture an electron from the conduction-band bottom, which frees 0.88 eV. The atoms then move, by 6.3 amu^½ Å in mass-weighted distance, and give 0.50 eV to phonons, so the emission peaks at 0.38 eV. Of that relaxation, 0.16 eV is the correction for the cell's size, mostly for the ions' polarisation beyond it. The motion and its forces are only those within the cell. By the forces that set off that motion, the phonons' mean energy is 16 meV, and so the Huang–Rhys factor is 31. That makes the band 0.21 eV wide at half its height in the cold, and 0.39 eV at 300 K. The two states' parabolas cross 0.07 eV up, which is the classical barrier to capture without light. Any error in HSE06's gap passes into these energies. This capture is at the level (−1/−2), 0.48 eV above the valence-band top and 0.88 eV below the conduction-band bottom. That isn't among the levels above, since the state at a charge of −1 misses being stable by 0.21 eV where it comes nearest. In that state the hole traps itself. 53% of its orbital is on one S, with 7% on another S nearby. The first S's bond to Zn, of 2.30 Å, lengthens by 0.08 Å, and its 2 bonds to Hg, of 2.48 Å, lengthen by 0.10 Å. The S moves 0.41 Å relative to those neighbours.", "With the Fermi level at the valence-band top, the formation energy is 2.73 eV at a charge of −1. By these runs that charge is never stable.", "With the Fermi level less than 0.01 eV above the valence-band top its energy is below zero, so it would form until it had pushed the Fermi level back.", "The level (+4/+2) lies inside r²SCAN's own valence band, and would leave the gap if it moved with that edge to HSE06's. Only the nearest neighbours are listed, so longer bonds may be left out.", "The remaining notes are on the crystal's structure and ground state.", "Without spin–orbit coupling, a narrow gap in r²SCAN of a compound of Sb, Te, Hg or Tl can be too wide as well as too narrow."], "on_the_method": {"known_error": "This sort of defect wasn't checked systematically, but donors' levels deeper than 0.1 eV were 0.4 eV from measured ones on average, and anion vacancies' 0.6 eV; formation energies were 0.5 eV off for Schottky and Frenkel pairs, nearly all in halides, and a like calculation of neutral oxygen vacancies was 0.8 eV off."}}, "run_times": {"this_property": ["Our DFT code, HSE06 single point (8 atoms, 75 k-points): 32 s on 16 vCPUs (AMD EPYC).", "Our DFT code, r²SCAN single point with band energies (8 atoms, 5×5×5 k-mesh, bands at 4 k-points): 8 s on 4 vCPUs (AMD EPYC).", "Our DFT code, r²SCAN DFPT Γ-point phonons, permittivity and Born charges with their ground state (8 atoms, 200 k-points, further k-points of its own for the field's response): 52 s on 16 vCPUs (AMD EPYC).", "pydefect, finite-size charge corrections, 29 runs: 1 to 3 s each on 4 vCPUs (AMD EPYC), summing to 70 s.", "Its runs, timed or not, include those on the perfect crystal, and any on an element, but not those behind its hull of competing phases."]}}